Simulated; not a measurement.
{"formula": "Mg2Hf3Zn2", "space_group": "Cmmm", "property": "plasma frequency and Fermi velocity", "method": {"name": "r²SCAN", "program": "The DFT code and BoltzTraP2 26.3.1", "known_error": "In our tests on 28 metals, its plasma frequencies missed the measured ones by 13% in the median and were mostly too high, most of all in the magnets Fe and FeSn, at 1.7 and 2.6 times the measured."}, "notes": ["BoltzTraP2 interpolated the bands from 2530 irreducible k-points. The sums over the Fermi surface are at 300 K, without spin–orbit coupling. The plasma frequency is Drude's, unscreened. All electrons are taken to have one mean free path λ, which isn't calculated. Correlations that make electrons heavier are left out."], "values": {"plasma_frequency_eV": 3.54, "rms_fermi_velocity_1e5_m_per_s": 3.81, "resistivity_times_mean_free_path_1e-16_ohm_m2": 17.1, "lowest_plasma_frequency_eV": 2.69, "highest_plasma_frequency_eV": 3.93, "resistivity_times_mean_free_path_along_best_axis_1e-16_ohm_m2": 13.2, "resistivity_times_mean_free_path_along_worst_axis_1e-16_ohm_m2": 34.0}, "structure": {"cell": {"a": 3.099, "b": 29.315, "c": 3.111}, "sites": [["Mg", "4i", 0, 0.2029, 0], ["Hf", "2c", 0.5, 0, 0.5], ["Hf", "4i", 0, 0.0767, 0], ["Zn", "4j", 0, 0.3577, 0.5]], "relaxed_in": "r²SCAN", "starting_structure": "a calculated one from the Alexandria database"}, "ground_state": {"method": "r²SCAN", "program": "dft", "energy_above_hull_meV_per_atom": 104, "magnetic_order": "none"}, "notes_on_the_results": {"notes": ["The plasma frequency is 3.93 eV along c, 3.85 along a and 2.69 along b, with a root mean square of 3.54. On their own k-mesh, these sums have 0.66 states per eV and atom at the Fermi level.", "The resistivity times λ is 13.2 × 10⁻¹⁶ Ω m² along c, 14.4 along a and 34.0 along b, with a harmonic mean of 17.1."]}, "run_times": {"this_property": ["r²SCAN single point with band energies, 5 runs (7 atoms, 585 k-points): from 9 s (bands at 128 k-points) to 37 s (bands at 2,530 k-points) on 16 vCPUs, summing to 88 s.", "BoltzTraP2, band interpolation and Boltzmann transport, 3 runs (7 atoms, 5 bands): from 4 s (128 irreducible k-points) to 41 s (2,530 irreducible k-points) on 4 vCPUs (AMD EPYC), summing to 49 s.", "Together these used 27 vCPU-minutes."]}}